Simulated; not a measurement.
{"formula": "Ba4La2Cu6O13", "space_group": "Fmmm", "property": "infrared spectrum", "method": {"name": "r²SCAN, from the harmonic vibrations at Γ and the Born charges, with those charges from Berry phases, and with the electronic permittivity in HSE06", "program": "dft", "known_error": "In our tests of r²SCAN on 200 measured infrared and Raman lines of 41 crystals, half of the frequencies were within 1.6% and nine in ten within 7%, soft ones worst, but no intensity was compared with a measurement; none of those tests was on a magnet."}, "notes": ["In our tests HSE06's electronic permittivity was 5% below the measured one in MnO, and 7 to 25% below PBEsol+U's in four oxides.", "By symmetry, the optical modes are 10Ag + 5B1g + 8B2g + 10B3g, seen in Raman spectra alone; 12B1u + 11B2u + 11B3u, seen in infrared spectra alone; and 5Au, seen in neither.", "Only a few kinds of bond are examined in naming a mode's motion, so it may also stretch others.", "The lines are at their harmonic, transverse frequencies. Stability away from Γ wasn't calculated. Intensities are areas, averaged over directions and for a mole of the formula as it's written. A relative one has the largest as 100, and is null where symmetry forbids the line. Brackets give the direction of the field that is absorbed. Only the main shares of the kinetic energy are given.", "The remaining notes are on the crystal's structure and ground state.", "r²SCAN binds monovalent Cu in oxides too weakly against divalent Cu and the metal, by about 0.1 eV for each Cu atom in our test against measurement. So it makes Cu₂O unstable against CuO and Cu, though the real one is stable.", "r²SCAN can choose the wrong magnetic order, or give one to a crystal that really has none."], "caution": "Some of these results are doubtful; see the notes after them.", "values": {"infrared_active_lines": 34, "strongest_line_cm-1": 334, "its_intensity_km_per_mol": 2629, "total_intensity_km_per_mol": 16480, "highest_polar_longitudinal_frequency_cm-1": 676, "lines": [{"frequency_cm-1": 57, "symmetry": "B2g", "relative_intensity": null, "raman_active": true, "kinetic_energy": "Ba 82%"}, {"frequency_cm-1": 58, "symmetry": "B3g", "relative_intensity": null, "raman_active": true, "kinetic_energy": "Ba 77%"}, {"frequency_cm-1": 74, "symmetry": "B2u (∥ b)", "relative_intensity": 0, "raman_active": false, "kinetic_energy": "La 41%, Ba 30%, Cu 19%"}, {"frequency_cm-1": 75, "symmetry": "B3u (∥ a)", "relative_intensity": 0, "raman_active": false, "kinetic_energy": "La 39%, Ba 34%, Cu 17%"}, {"frequency_cm-1": 93, "symmetry": "B3u (∥ a)", "relative_intensity": 0, "raman_active": false, "kinetic_energy": "Ba 73%, La 25%"}, {"frequency_cm-1": 95, "symmetry": "B2g", "relative_intensity": null, "raman_active": true, "kinetic_energy": "Ba 99%"}, {"frequency_cm-1": 96, "symmetry": "B1g", "relative_intensity": null, "raman_active": true, "kinetic_energy": "Ba 47%, Cu 44%"}, {"frequency_cm-1": 103, "symmetry": "B1u (∥ c)", "relative_intensity": 4, "raman_active": false, "kinetic_energy": "Cu 58%, O 17%"}, {"frequency_cm-1": 107, "symmetry": "B3g", "relative_intensity": null, "raman_active": true, "kinetic_energy": "Cu 60%, O 33%"}, {"frequency_cm-1": 113, "symmetry": "Au", "relative_intensity": null, "raman_active": false, "kinetic_energy": "Ba 97%"}, {"frequency_cm-1": 116, "symmetry": "B3u (∥ a)", "relative_intensity": 12, "raman_active": false, "kinetic_energy": "Cu 53%, Ba 26%, O 21%"}, {"frequency_cm-1": 116, "symmetry": "Ag", "relative_intensity": null, "raman_active": true, "kinetic_energy": "Ba 93%"}, {"frequency_cm-1": 117, "symmetry": "B1u (∥ c)", "relative_intensity": 2, "raman_active": false, "kinetic_energy": "Ba 93%"}, {"frequency_cm-1": 122, "symmetry": "B2u (∥ b)", "relative_intensity": 15, "raman_active": false, "kinetic_energy": "Cu 56%, Ba 27%, O 16%"}, {"frequency_cm-1": 125, "symmetry": "Ag", "relative_intensity": null, "raman_active": true, "kinetic_energy": "Ba 65%, Cu 32%"}, {"frequency_cm-1": 129, "symmetry": "B1g", "relative_intensity": null, "raman_active": true, "kinetic_energy": "Ba 51%, Cu 43%"}, {"frequency_cm-1": 136, "symmetry": "Ag", "relative_intensity": null, "raman_active": true, "kinetic_energy": "Cu 63%, Ba 36%"}, {"frequency_cm-1": 138, "symmetry": "B3u (∥ a)", "relative_intensity": 0, "raman_active": false, "kinetic_energy": "La 75%, Ba 23%"}, {"frequency_cm-1": 138, "symmetry": "B3g", "relative_intensity": null, "raman_active": true, "kinetic_energy": "Cu 66%, O 21%"}, {"frequency_cm-1": 140, "symmetry": "B2g", "relative_intensity": null, "raman_active": true, "kinetic_energy": "Cu 66%, O 21%"}, {"frequency_cm-1": 141, "symmetry": "B1u (∥ c)", "relative_intensity": 30, "raman_active": false, "kinetic_energy": "Ba 42%, Cu 33%, O 21%"}, {"frequency_cm-1": 145, "symmetry": "Au", "relative_intensity": null, "raman_active": false, "kinetic_energy": "La 90%"}, {"frequency_cm-1": 149, "symmetry": "B1u (∥ c)", "relative_intensity": 0, "raman_active": false, "kinetic_energy": "La 82%"}, {"frequency_cm-1": 153, "symmetry": "B2u (∥ b)", "relative_intensity": 2, "raman_active": false, "kinetic_energy": "Cu 92%"}, {"frequency_cm-1": 158, "symmetry": "B3g", "relative_intensity": null, "raman_active": true, "kinetic_energy": "Cu 93%"}, {"frequency_cm-1": 161, "symmetry": "B2u (∥ b)", "relative_intensity": 11, "raman_active": false, "kinetic_energy": "Cu 54%, La 31%"}, {"frequency_cm-1": 162, "symmetry": "B3u (∥ a)", "relative_intensity": 14, "raman_active": false, "kinetic_energy": "Cu 44%, La 35%, O 16%"}, {"frequency_cm-1": 177, "symmetry": "B3u (∥ a)", "relative_intensity": 0, "raman_active": false, "kinetic_energy": "O 87%"}, {"frequency_cm-1": 178, "symmetry": "B1u (∥ c)", "relative_intensity": 0, "raman_active": false, "kinetic_energy": "O 95%"}, {"frequency_cm-1": 180, "symmetry": "B3u (∥ a)", "relative_intensity": 0, "raman_active": false, "kinetic_energy": "O 97%"}, {"frequency_cm-1": 183, "symmetry": "B2g", "relative_intensity": null, "raman_active": true, "kinetic_energy": "O 92%"}, {"frequency_cm-1": 192, "symmetry": "Au", "relative_intensity": null, "raman_active": false, "kinetic_energy": "O 98%"}, {"frequency_cm-1": 193, "symmetry": "B1u (∥ c)", "relative_intensity": 3, "raman_active": false, "kinetic_energy": "La 51%, Cu 34%"}, {"frequency_cm-1": 203, "symmetry": "B3g", "relative_intensity": null, "raman_active": true, "kinetic_energy": "O 83%"}, {"frequency_cm-1": 219, "symmetry": "Ag", "relative_intensity": null, "raman_active": true, "kinetic_energy": "Cu 57%, O 40%"}, {"frequency_cm-1": 219, "symmetry": "B1u (∥ c)", "relative_intensity": 0, "raman_active": false, "kinetic_energy": "O 99%"}, {"frequency_cm-1": 225, "symmetry": "B2g", "relative_intensity": null, "raman_active": true, "kinetic_energy": "O 100%"}, {"frequency_cm-1": 234, "symmetry": "B1g", "relative_intensity": null, "raman_active": true, "kinetic_energy": "O 92%"}, {"frequency_cm-1": 254, "symmetry": "B3u (∥ a)", "relative_intensity": 29, "raman_active": false, "kinetic_energy": "O 78%, Cu 21%"}, {"frequency_cm-1": 257, "symmetry": "Ag", "relative_intensity": null, "raman_active": true, "kinetic_energy": "O 80%, Cu 20%"}, {"frequency_cm-1": 258, "symmetry": "B1u (∥ c)", "relative_intensity": 2, "raman_active": false, "kinetic_energy": "O 93%"}, {"frequency_cm-1": 261, "symmetry": "Ag", "relative_intensity": null, "raman_active": true, "kinetic_energy": "Cu 93%"}, {"frequency_cm-1": 262, "symmetry": "B1g", "relative_intensity": null, "raman_active": true, "kinetic_energy": "O 89%"}, {"frequency_cm-1": 264, "symmetry": "B2u (∥ b)", "relative_intensity": 22, "raman_active": false, "kinetic_energy": "O 82%, Cu 17%"}, {"frequency_cm-1": 266, "symmetry": "Au", "relative_intensity": null, "raman_active": false, "kinetic_energy": "O 98%"}, {"frequency_cm-1": 272, "symmetry": "B1u (∥ c)", "relative_intensity": 0, "raman_active": false, "kinetic_energy": "Cu 67%, O 26%"}, {"frequency_cm-1": 280, "symmetry": "B1g", "relative_intensity": null, "raman_active": true, "kinetic_energy": "Cu 95%"}, {"frequency_cm-1": 280, "symmetry": "Ag", "relative_intensity": null, "raman_active": true, "kinetic_energy": "O 75%, Cu 25%"}, {"frequency_cm-1": 284, "symmetry": "B1u (∥ c)", "relative_intensity": 0, "raman_active": false, "kinetic_energy": "O 70%, Cu 21%"}, {"frequency_cm-1": 290, "symmetry": "Au", "relative_intensity": null, "raman_active": false, "kinetic_energy": "Cu 90%"}, {"frequency_cm-1": 292, "symmetry": "Ag", "relative_intensity": null, "raman_active": true, "kinetic_energy": "O 99%"}, {"frequency_cm-1": 320, "symmetry": "B2u (∥ b)", "relative_intensity": 79, "raman_active": false, "kinetic_energy": "O 82%, Cu 17%"}, {"frequency_cm-1": 334, "symmetry": "B1u (∥ c)", "relative_intensity": 100, "raman_active": false, "kinetic_energy": "O 79%"}, {"frequency_cm-1": 337, "symmetry": "B3u (∥ a)", "relative_intensity": 70, "raman_active": false, "kinetic_energy": "O 85%"}, {"frequency_cm-1": 340, "symmetry": "B3g", "relative_intensity": null, "raman_active": true, "kinetic_energy": "O 87%"}, {"frequency_cm-1": 354, "symmetry": "B2u (∥ b)", "relative_intensity": 1, "raman_active": false, "kinetic_energy": "O 100%", "motion": "stretches Cu–O"}, {"frequency_cm-1": 355, "symmetry": "B3g", "relative_intensity": null, "raman_active": true, "kinetic_energy": "O 98%", "motion": "stretches Cu–O"}, {"frequency_cm-1": 360, "symmetry": "B2g", "relative_intensity": null, "raman_active": true, "kinetic_energy": "O 88%"}, {"frequency_cm-1": 405, "symmetry": "B3u (∥ a)", "relative_intensity": 0, "raman_active": false, "kinetic_energy": "O 100%"}, {"frequency_cm-1": 422, "symmetry": "Ag", "relative_intensity": null, "raman_active": true, "kinetic_energy": "O 96%"}, {"frequency_cm-1": 487, "symmetry": "B3g", "relative_intensity": null, "raman_active": true, "kinetic_energy": "O 92%", "motion": "stretches Cu–O"}, {"frequency_cm-1": 488, "symmetry": "B2u (∥ b)", "relative_intensity": 60, "raman_active": false, "kinetic_energy": "O 91%", "motion": "stretches Cu–O"}, {"frequency_cm-1": 494, "symmetry": "B2g", "relative_intensity": null, "raman_active": true, "kinetic_energy": "O 100%"}, {"frequency_cm-1": 512, "symmetry": "B2u (∥ b)", "relative_intensity": 26, "raman_active": false, "kinetic_energy": "O 99%", "motion": "stretches Cu–O"}, {"frequency_cm-1": 528, "symmetry": "B2g", "relative_intensity": null, "raman_active": true, "kinetic_energy": "O 88%", "motion": "stretches Cu–O"}, {"frequency_cm-1": 530, "symmetry": "B3u (∥ a)", "relative_intensity": 74, "raman_active": false, "kinetic_energy": "O 88%", "motion": "stretches Cu–O"}, {"frequency_cm-1": 533, "symmetry": "B3g", "relative_intensity": null, "raman_active": true, "kinetic_energy": "O 93%", "motion": "stretches Cu–O"}, {"frequency_cm-1": 551, "symmetry": "B2u (∥ b)", "relative_intensity": 16, "raman_active": false, "kinetic_energy": "O 94%", "motion": "stretches Cu–O"}, {"frequency_cm-1": 562, "symmetry": "B2u (∥ b)", "relative_intensity": 2, "raman_active": false, "kinetic_energy": "O 98%", "motion": "stretches Cu–O"}, {"frequency_cm-1": 584, "symmetry": "Ag", "relative_intensity": null, "raman_active": true, "kinetic_energy": "O 99%", "motion": "stretches Cu–O"}, {"frequency_cm-1": 602, "symmetry": "B3g", "relative_intensity": null, "raman_active": true, "kinetic_energy": "O 75%, Cu 25%", "motion": "stretches Cu–O"}, {"frequency_cm-1": 631, "symmetry": "B1u (∥ c)", "relative_intensity": 49, "raman_active": false, "kinetic_energy": "O 71%, Cu 28%", "motion": "stretches Cu–O"}]}, "structure": {"cell": {"a": 7.784, "b": 7.907, "c": 23.762}, "sites": [["Ba", "16n", 0.2431, 0, 0.0936], ["La", "8d", 0.25, 0, 0.25], ["Cu", "8h", 0, 0.2375, 0], ["Cu", "16m", 0, 0.2484, 0.3249], ["O", "4a", 0, 0, 0], ["O", "8i", 0, 0, 0.182], ["O", "8i", 0, 0, 0.3156], ["O", "16j", 0.25, 0.25, 0.1834], ["O", "16m", 0, 0.229, 0.4248]], "relaxed_in": "r²SCAN", "starting_structure": "a calculated one from the Materials Project"}, "ground_state": {"method": "r²SCAN", "program": "dft", "energy_above_hull_meV_per_atom": 2, "magnetic_order": "antiferromagnetic"}, "notes_on_the_results": {"notes": ["For one entry of the Born tensor of the site O1, r²SCAN gives 2.41 e and HSE06 gives −0.86 e. So large a difference is rare in our runs, and either calculation's Born charges may be far off, as may any figure that rests on them.", "The Born charges, as means over directions and each element's atoms, are 2.85 for Ba, 4.20 for La, 1.46 for Cu and −2.20 for O. A line's dipole needn't follow from the mean Born charges, since their principal values run from −1.46 to 2.58 for Cu and from −3.49 to 2.41 for O.", "The remaining notes are on the crystal's structure and ground state.", "Without a U, the gap in r²SCAN of a compound with moments on an open d shell can be several times too narrow."]}, "run_times": {"this_property": ["r²SCAN finite-difference Γ-point phonons with their ground state (25 atoms, 100 k-points, spin-polarised): 41 min on 16 vCPUs (Intel Xeon).", "r²SCAN single point with Berry-phase polarisation, 29 runs (25 atoms, 7×7×7 k-mesh, spin-polarised): 87 s to 18 min each on 16 vCPUs, summing to 2.8 h.", "HSE06 single point (25 atoms, 25 k-points, spin-polarised): 2.8 min on 16 vCPUs (Intel Xeon).", "HSE06 DFPT permittivity and Born charges with their ground state (25 atoms, 25 k-points, further k-points of its own for the field's response, spin-polarised): 10 min on 32 vCPUs (Intel Xeon).", "Together these used 61 vCPU-hours."]}}